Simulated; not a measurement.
{"title": "Electromigration barriers: the Si vacancy on reconstructed RhSi(001)", "crystal": {"formula": "RhSi", "structure": "MnP type", "space group": "Pnma (62)", "r²SCAN conventional cell's edges in Å, and its angles": [5.544, 3.09, 6.379, 90.0, 90.0, 90.0]}, "face": "A bare cut that is reconstructed in two of its own cells, with periods of 6.2 and 5.5 Å, at 0° and 90° to [010]. That is the lowest such form that was found, 0.18 J/m² under the relaxed ideal cut in r²SCAN, without spin. The learned potentials PET-MAD and PET-OMat, and our earlier runs of defects on this face, proposed such forms, and DFT relaxed the likely ones. A wider reconstruction, or another cut or composition, may be lower still. It has Si outermost. The face was chosen before that search, among relaxed ideal cuts. Of this plane's 4 cuts this was the lowest in r²SCAN, at the exact composition. Those cuts are all between whole layers. A face with only part of its top layer wasn't among them, and can be lower.", "method": "Plane-wave PAW DFT, in a periodic slab of 96 atoms, 8.7 Å thick, with its lowest layers held, about 15 Å of vacuum and a dipole correction, at the perfect crystal's lattice at 0 K, with no spin–orbit coupling or zero-point energy. The learned potential PET-MAD proposed the starting structures, and gives none of the values. Structures and vibrations are r²SCAN's, without spin, with 0.25 eV of Gaussian smearing and k-points about 0.25 Å⁻¹ apart. Energies are single points on an interpolated mesh that is twice as fine, extrapolated from 0.15 eV of smearing to none, each with a search for lower electronic and magnetic states at 0.25 Å⁻¹. PBEsol and RPBE take those structures, scaled to their own volumes of the crystal. The smooth cutoff's middle is 450 eV in r²SCAN and 360 eV in the others.", "lab_check": "This method missed its lab check. The main method differed from 11 measured barriers of a metal's own adatom, on faces of Al, Cu, Ir, Rh and W, by 22% on average (9 too high), and gave no value for 1 more. Our limit for passing is 20%. Vacancies, formation energies and compounds' faces are unchecked.", "our_tests": "In r²SCAN, on pure metals, larger slabs moved 47 defects' easiest barriers on average by 5% of their mean size (0.29 eV at most, and 8 by over 10%), their formation energies by 10% (0.22 eV, and 22), and 39 activation energies by 4% (0.28 eV, and 7). Denser k-points moved barriers and activation energies by under 1% on average, and δD's prefactor by up to twofold. Compounds' faces weren't tested so. A search can miss a lower form or route. ", "about": "As this defect travels it carries 1 Si atom the other way. A migration barrier is the highest saddle of the lowest route found on which the defect advances without end, over the lowest form that has the same atoms, which needn't lie on that route. How much it carries depends on its number too, so the activation energy adds its formation energy, with atoms taken from or given to the bulk. That is an effective energy at 300 °C, with the chemical potentials that the bulk's single defects set at the exact composition. δD is its number per area in equilibrium, with its vibrations' entropy, times its diffusion coefficient and an atom's volume, on a terrace with no steps or thermal expansion. Neither δD nor the activation energy is given where it forms for under 0.15 eV in this slab, since a face with so cheap a defect wouldn't stay in this form. Rates are from classical harmonic transition-state theory, with the forms in equilibrium with each other, and are poor for barriers under about 0.15 eV. All methods use r²SCAN's vibrations of all the free atoms, in which any mode under 0.9 THz counts as that, but for a saddle's unstable one. Diffusion is that of a walk on the listed hops. A hop with no prefactor of its own takes that of r²SCAN's limiting one, and a form with no vibrations of its own takes the entropy of r²SCAN's lowest. The walk's count of parallel paths can be threefold off. The temperatures stand for a working chip, an accelerated test and the hottest step in making its wiring, at zero pressure. The current's force isn't calculated here. Lengths are in Å, volumes in Å³, charges in e and moments in μB. Bader charges are rough, and are left out where the program found their basins unstable.", "search": {"about": "The potential tried hops of near atoms of either element into an empty site, and of two in a chain where one alone fell back. The defect had to stay within about 5 Å across, with at most three further misplaced atoms or empty sites, and no deeper than 1.6 Å, not counting any rise of the reconstruction. That width left out its displaced neighbours. It sought no saddle over 7 eV. r²SCAN screened the likely hops by single points, and refined the lowest routes by climbing-image elastic bands.", "on the potential": {"forms": 27, "elastic bands": 49}, "in r²SCAN": {"single points": 11, "relaxations": 5, "elastic bands": 5}}, "effective formation energy of its lowest form, eV": {"r²SCAN": 0.05, "PBEsol": 0.04, "RPBE": -0.04, "spread": "0.09 eV"}, "supercell": [[12.3592, 0.0, 0.0], [6.1796, 11.0889, 0.0], [0.0, 0.0, 24.0]], "top layers of the clean face, in r²SCAN": {"Si": {"mean Bader charge": 0.66}, "Rh": {"mean Bader charge": -0.86}}, "forms, with energies over each method's lowest": [{"form": 1, "energy, eV": {"r²SCAN": 0.0, "PBEsol": 0.0, "RPBE": 0.0}, "in r²SCAN": {"parts": [{"part": "Si vacancy", "site's depth under the top": 0.0, "neighbours": {"Si": "1 at 2.39", "Rh": "2 at 2.45, 2 at 2.50"}, "neighbours in the perfect cell": {"Rh": "4 at 2.40", "Si": "1 at 2.53"}, "neighbours' mean Bader charges": {"Si": 0.84, "Rh": -0.89}}], "structure": {"elements, in order": "Si24Rh16Si23Rh32", "positions": [[13.1317, 4.5255, 6.5], [3.8623, 4.5255, 6.5], [13.1317, 1.7532, 8.9638], [3.8623, 1.7532, 8.9638], [2.3174, 3.7912, 9.6893], [5.4072, 3.7912, 9.6893], [6.9521, 4.5255, 6.5], [10.0419, 4.5255, 6.5], [6.9521, 1.7532, 8.9638], [10.0419, 1.7532, 8.9638], [8.497, 3.7912, 9.6893], [11.5868, 3.7912, 9.6893], [6.9521, 10.0699, 6.5], [10.0419, 10.0699, 6.5], [6.9521, 7.2976, 8.9638], [10.0419, 7.2976, 8.9638], [8.497, 9.3356, 9.6893], [11.5868, 9.3356, 9.6893], [13.1317, 10.0699, 6.5], [16.2215, 10.0699, 6.5], [13.1317, 7.2976, 8.9638], [16.2215, 7.2976, 8.9638], [14.6766, 9.3356, 9.6893], [5.4072, 9.3356, 9.6893], [2.3174, 2.7837, 7.4292], [5.4072, 2.7837, 7.4292], [2.3174, 0.0115, 8.0346], [5.4072, 0.0115, 8.0346], [8.497, 2.7837, 7.4292], [11.5868, 2.7837, 7.4292], [8.497, 0.0115, 8.0346], [11.5868, 0.0115, 8.0346], [8.497, 8.3281, 7.4292], [11.5868, 8.3281, 7.4292], [8.497, 5.5559, 8.0346], [11.5868, 5.5559, 8.0346], [14.6766, 8.3281, 7.4292], [5.4072, 8.3281, 7.4292], [14.6766, 5.5559, 8.0346], [5.4072, 5.5559, 8.0346], [2.3303, 1.049, 12.1328], [5.394, 1.0491, 12.1332], [13.1131, 4.44, 12.9162], [3.8622, 4.4503, 12.9015], [13.1636, 1.6657, 15.0991], [8.5053, 1.044, 12.1426], [11.5784, 1.044, 12.1424], [6.9704, 4.4402, 12.9163], [10.0419, 4.5328, 12.7654], [6.92, 1.6655, 15.0993], [10.0417, 3.9794, 15.2479], [8.5043, 6.5903, 12.1257], [11.5796, 6.5903, 12.1257], [6.9542, 9.9953, 12.9394], [10.0418, 10.0896, 12.7728], [6.9489, 7.1802, 15.0621], [10.0417, 9.5319, 15.2386], [14.7006, 6.5764, 12.1674], [5.3831, 6.5764, 12.1676], [13.1294, 9.9953, 12.9394], [16.2214, 10.0943, 12.7806], [13.1347, 7.1801, 15.0622], [16.2214, 9.5457, 15.242], [6.9549, 11.0546, 10.6539], [10.042, 11.0631, 10.5907], [13.113, 2.7401, 11.1882], [3.8624, 2.752, 11.1839], [2.2816, 2.7892, 13.7207], [5.443, 2.7892, 13.7208], [2.3105, 0.0285, 14.302], [5.4138, 0.0284, 14.302], [13.1288, 11.0546, 10.654], [16.2214, 11.066, 10.6007], [6.9707, 2.7401, 11.1881], [10.0417, 2.7493, 11.1948], [8.5255, 2.8086, 13.8155], [11.5577, 2.8085, 13.8154], [8.4828, 0.0446, 14.3073], [11.6008, 0.0447, 14.3074], [6.9336, 5.5129, 10.6532], [10.042, 5.5223, 10.5918], [6.9404, 8.2826, 11.2051], [10.0419, 8.2982, 11.1898], [8.523, 8.3481, 13.7977], [11.5606, 8.348, 13.7978], [8.5037, 5.5742, 14.2946], [11.5799, 5.574, 14.2947], [13.1502, 5.5128, 10.6534], [3.8622, 5.518, 10.6339], [13.1433, 8.2826, 11.205], [16.2215, 8.2975, 11.193], [14.6996, 8.373, 13.8118], [5.3839, 8.3731, 13.8117], [14.6352, 5.5612, 14.252], [5.4482, 5.5612, 14.2524]]}}}, {"form": 2, "energy, eV": {"r²SCAN": 0.38, "PBEsol": 0.42, "RPBE": 0.36}, "in r²SCAN": {"parts": [{"part": "Si vacancy", "site's depth under the top": 0.1}]}}, {"form": 3, "energy, eV": {"r²SCAN": 0.45, "PBEsol": 0.44, "RPBE": 0.39}, "in r²SCAN": {"parts": [{"part": "Si vacancy", "site's depth under the top": 0.1}, {"part": "Si vacancy", "site's depth under the top": 0.0}, {"part": "Si adatom", "height over the top": -0.09, "straight beneath": "Si, 6.2 down", "neighbours": {"Rh": "1 at 2.28, 1 at 2.34, 1 at 2.37, 1 at 2.46"}}], "the parts' distances from each other": [3.88, 3.03, 2.23]}}, {"form": 4, "energy, eV": {"r²SCAN": 0.64, "PBEsol": 0.61, "RPBE": 0.53}, "in r²SCAN": {"parts": [{"part": "Si vacancy", "site's depth under the top": 0.0}, {"part": "Si vacancy", "site's depth under the top": 0.1}, {"part": "Si adatom", "height over the top": 0.09, "straight beneath": "Si, 6.4 down", "neighbours": {"Rh": "1 at 2.36, 1 at 2.42, 1 at 2.46, 1 at 2.55", "Si": "1 at 2.42"}}], "the parts' distances from each other": [4.45, 3.17, 3.02]}}], "hops, with energies likewise": [{"hop": 1, "from form": 3, "to form": 2, "moves": ["Si goes 2.17 Å, from off the sites to Si's site"], "saddle, eV": {"r²SCAN": 1.12, "PBEsol": 1.14, "RPBE": 1.02}}, {"hop": 2, "from form": 1, "to form": 3, "moves": ["Si goes 2.99 Å, from Si's site to off the sites"], "saddle, eV": {"r²SCAN": 1.31, "PBEsol": 1.43, "RPBE": 1.21}, "r²SCAN Vineyard prefactor from form 1, THz": 9.8}, {"hop": 3, "from form": 4, "to form": 1, "moves": ["Si goes 3.02 Å, from off the sites to Si's site"], "saddle, eV": {"r²SCAN": 1.44, "PBEsol": 1.51, "RPBE": 1.29}}, {"hop": 4, "from form": 2, "to form": 4, "moves": ["Si goes 3.14 Å, from Si's site to off the sites"], "saddle, eV": {"r²SCAN": 1.7, "PBEsol": 1.71, "RPBE": 1.55}, "r²SCAN Vineyard prefactor from form 1, THz": 15.0}], "directions": {"along [010]": {"the hops in one period of r²SCAN's route, each in some orientation and sense": [2, 1, 1, 2], "limiting hop": {"r²SCAN": 2, "PBEsol": 2, "RPBE": 2}, "migration barrier, eV": {"r²SCAN": 1.31, "PBEsol": 1.43, "RPBE": 1.21, "spread": "0.22 eV, or 17% of their mean size"}, "rates": {"r²SCAN unstable mode, i THz": 2.3, "r²SCAN Vineyard prefactor from form 1, in the fixed cell, THz": 9.8, "log10 of the passages over one such saddle each way, per second, over the number of defects in the lowest form": {"100 °C": {"r²SCAN": -4.6, "PBEsol": -6.3, "RPBE": -3.3, "spread": 3.0}, "300 °C": {"r²SCAN": 1.5, "PBEsol": 0.4, "RPBE": 2.4, "spread": 2.0}, "400 °C": {"r²SCAN": 3.2, "PBEsol": 2.3, "RPBE": 4.0, "spread": 1.7}}}, "log10 of the defect's own diffusion coefficient at 300 °C, in cm²/s": {"r²SCAN": -13.2, "PBEsol": -14.3, "RPBE": -12.4}, "limiting saddle, in r²SCAN": {"moving atoms": [{"element": "Si", "off the straight line": 0.59, "neighbours": {"Rh": "1 at 2.21, 1 at 2.30"}, "Bader charge": 0.76}], "structure": {"elements, in order": "Si24Rh16Si23Rh32", "positions": [[13.1317, 4.5255, 6.5], [3.8623, 4.5255, 6.5], [13.1317, 1.7532, 8.9638], [3.8623, 1.7532, 8.9638], [2.3174, 3.7912, 9.6893], [5.4072, 3.7912, 9.6893], [6.9521, 4.5255, 6.5], [10.0419, 4.5255, 6.5], [6.9521, 1.7532, 8.9638], [10.0419, 1.7532, 8.9638], [8.497, 3.7912, 9.6893], [11.5868, 3.7912, 9.6893], [6.9521, 10.0699, 6.5], [10.0419, 10.0699, 6.5], [6.9521, 7.2976, 8.9638], [10.0419, 7.2976, 8.9638], [8.497, 9.3356, 9.6893], [11.5868, 9.3356, 9.6893], [13.1317, 10.0699, 6.5], [16.2215, 10.0699, 6.5], [13.1317, 7.2976, 8.9638], [16.2215, 7.2976, 8.9638], [14.6766, 9.3356, 9.6893], [5.4072, 9.3356, 9.6893], [2.3174, 2.7837, 7.4292], [5.4072, 2.7837, 7.4292], [2.3174, 0.0115, 8.0346], [5.4072, 0.0115, 8.0346], [8.497, 2.7837, 7.4292], [11.5868, 2.7837, 7.4292], [8.497, 0.0115, 8.0346], [11.5868, 0.0115, 8.0346], [8.497, 8.3281, 7.4292], [11.5868, 8.3281, 7.4292], [8.497, 5.5559, 8.0346], [11.5868, 5.5559, 8.0346], [14.6766, 8.3281, 7.4292], [5.4072, 8.3281, 7.4292], [14.6766, 5.5559, 8.0346], [5.4072, 5.5559, 8.0346], [2.3062, 1.0231, 12.1298], [5.4012, 1.0419, 12.1372], [13.0941, 4.4124, 12.9477], [3.8819, 4.4551, 12.8828], [14.78, 1.9029, 15.6916], [8.5014, 1.0359, 12.1518], [11.5874, 1.0604, 12.0958], [6.9644, 4.4411, 12.9198], [10.0468, 4.518, 12.7786], [6.913, 1.6528, 15.1424], [10.0493, 3.9211, 15.2296], [8.5026, 6.5922, 12.1393], [11.5838, 6.5823, 12.1413], [6.9538, 10.0389, 12.9517], [10.0387, 10.0847, 12.7638], [6.9558, 7.168, 15.0872], [10.0488, 9.4978, 15.2285], [14.6994, 6.5728, 12.1723], [5.3891, 6.5908, 12.171], [13.1339, 9.9823, 12.9404], [16.2417, 10.1071, 12.7845], [13.1571, 7.1762, 15.0466], [16.2476, 9.5776, 15.2321], [6.946, 11.0545, 10.6263], [10.0523, 11.0616, 10.5891], [13.1126, 2.7445, 11.1866], [3.8884, 2.7476, 11.1759], [2.3497, 2.798, 13.6733], [5.4464, 2.7799, 13.7397], [2.3817, 0.0471, 14.328], [5.4169, 0.0223, 14.3054], [13.1307, 11.0499, 10.6544], [16.2117, 11.0669, 10.5985], [6.9718, 2.7346, 11.1953], [10.0116, 2.7474, 11.1882], [8.4803, 2.7936, 13.8342], [11.5093, 2.822, 13.7361], [8.4654, 0.044, 14.3115], [11.5564, 0.1132, 14.2261], [6.9393, 5.5124, 10.6553], [10.0427, 5.521, 10.6049], [6.9433, 8.2892, 11.2094], [10.0384, 8.2921, 11.1912], [8.4983, 8.3595, 13.8002], [11.5621, 8.3469, 13.8003], [8.5035, 5.5621, 14.3016], [11.578, 5.5722, 14.316], [13.147, 5.5159, 10.6609], [3.8658, 5.5229, 10.6363], [13.1422, 8.2799, 11.2072], [16.2305, 8.3012, 11.1959], [14.7339, 8.373, 13.8106], [5.4147, 8.383, 13.8236], [14.6425, 5.5448, 14.2527], [5.4453, 5.5648, 14.2511]]}}}, "across [010]": {"the hops in one period of r²SCAN's route, each in some orientation and sense": [4, 3, 2, 1], "limiting hop": {"r²SCAN": 4, "PBEsol": 4, "RPBE": 4}, "migration barrier, eV": {"r²SCAN": 1.7, "PBEsol": 1.71, "RPBE": 1.55, "spread": "0.16 eV, or 10% of their mean size"}, "rates": {"r²SCAN unstable mode, i THz": 2.7, "r²SCAN Vineyard prefactor from form 1, in the fixed cell, THz": 15.0, "log10 of the passages over one such saddle each way, per second, over the number of defects in the lowest form": {"100 °C": {"r²SCAN": -9.8, "PBEsol": -10.0, "RPBE": -7.8, "spread": 2.2}, "300 °C": {"r²SCAN": -1.8, "PBEsol": -1.9, "RPBE": -0.5, "spread": 1.4}, "400 °C": {"r²SCAN": 0.4, "PBEsol": 0.3, "RPBE": 1.6, "spread": 1.3}}}, "log10 of the defect's own diffusion coefficient at 300 °C, in cm²/s": {"r²SCAN": -16.0, "PBEsol": -16.1, "RPBE": -14.7}, "limiting saddle, in r²SCAN": {"moving atoms": [{"element": "Si", "off the straight line": 0.18, "neighbours": {"Rh": "1 at 2.23, 1 at 2.25", "Si": "1 at 2.59"}, "Bader charge": 0.92}], "structure": {"elements, in order": "Si24Rh16Si23Rh32", "positions": [[13.1317, 4.5255, 6.5], [3.8623, 4.5255, 6.5], [13.1317, 1.7532, 8.9638], [3.8623, 1.7532, 8.9638], [2.3174, 3.7912, 9.6893], [5.4072, 3.7912, 9.6893], [6.9521, 4.5255, 6.5], [10.0419, 4.5255, 6.5], [6.9521, 1.7532, 8.9638], [10.0419, 1.7532, 8.9638], [8.497, 3.7912, 9.6893], [11.5868, 3.7912, 9.6893], [6.9521, 10.0699, 6.5], [10.0419, 10.0699, 6.5], [6.9521, 7.2976, 8.9638], [10.0419, 7.2976, 8.9638], [8.497, 9.3356, 9.6893], [11.5868, 9.3356, 9.6893], [13.1317, 10.0699, 6.5], [16.2215, 10.0699, 6.5], [13.1317, 7.2976, 8.9638], [16.2215, 7.2976, 8.9638], [14.6766, 9.3356, 9.6893], [5.4072, 9.3356, 9.6893], [2.3174, 2.7837, 7.4292], [5.4072, 2.7837, 7.4292], [2.3174, 0.0115, 8.0346], [5.4072, 0.0115, 8.0346], [8.497, 2.7837, 7.4292], [11.5868, 2.7837, 7.4292], [8.497, 0.0115, 8.0346], [11.5868, 0.0115, 8.0346], [8.497, 8.3281, 7.4292], [11.5868, 8.3281, 7.4292], [8.497, 5.5559, 8.0346], [11.5868, 5.5559, 8.0346], [14.6766, 8.3281, 7.4292], [5.4072, 8.3281, 7.4292], [14.6766, 5.5559, 8.0346], [5.4072, 5.5559, 8.0346], [2.3144, 1.066, 12.0885], [5.4001, 1.0509, 12.128], [13.1235, 4.4045, 12.9796], [3.8398, 4.5338, 12.7883], [3.8239, 3.9473, 15.233], [8.4969, 1.0236, 12.2011], [11.583, 1.0704, 12.0836], [6.9187, 4.4571, 12.9389], [10.0263, 4.5233, 12.7988], [6.8468, 1.6788, 15.1807], [10.0301, 3.9269, 15.2294], [8.5015, 6.5663, 12.1558], [11.5854, 6.5659, 12.1547], [7.098, 9.943, 12.8505], [10.054, 10.0679, 12.7482], [6.9282, 7.1965, 15.1109], [10.0617, 9.5205, 15.256], [14.6967, 6.6128, 12.1624], [5.3781, 6.6244, 12.1671], [13.0475, 9.9498, 12.8644], [16.303, 10.1131, 13.0476], [13.1629, 7.2183, 15.0814], [16.4054, 11.191, 15.4013], [6.9552, 11.0466, 10.6064], [10.0545, 11.0662, 10.5846], [13.1214, 2.7444, 11.1985], [3.8884, 2.7595, 11.1838], [2.3734, 2.8011, 13.7377], [5.3644, 2.8083, 13.8069], [2.4579, 0.0762, 14.207], [5.3735, 0.0414, 14.2804], [13.1497, 11.0461, 10.6452], [16.2059, 11.0815, 10.6772], [6.9565, 2.7333, 11.2115], [10.0057, 2.7575, 11.1929], [8.4292, 2.8039, 13.8507], [11.5163, 2.8554, 13.7513], [8.2434, 0.0272, 14.3353], [12.0812, 0.2846, 14.1774], [6.9257, 5.5091, 10.6605], [10.0439, 5.5199, 10.6169], [6.9741, 8.2706, 11.1774], [10.0318, 8.2844, 11.1934], [8.5528, 8.3316, 13.8323], [11.5491, 8.3494, 13.8065], [8.4681, 5.5591, 14.3196], [11.5891, 5.5822, 14.3255], [13.1507, 5.5101, 10.6712], [3.8586, 5.5318, 10.6124], [13.1129, 8.271, 11.1797], [16.2377, 8.332, 11.2109], [14.6277, 8.3765, 13.7246], [5.514, 8.4095, 13.7168], [14.6484, 5.5597, 14.3198], [5.3896, 5.5849, 14.3191]]}}}}, "for reference, copper's vacancy on (111), calculated alike": {"migration barrier, eV": {"r²SCAN": 0.74, "PBEsol": 0.75, "RPBE": 0.63}, "activation energy, with its formation, eV": {"r²SCAN": 1.61, "PBEsol": 1.68, "RPBE": 1.35}}, "doubts": ["Some of these results are doubtful; see the notes after them."], "notes_on_the_results": {"doubts": ["In r²SCAN the Si vacancy on (001) forms for under 0.15 eV, so in equilibrium this face wouldn't stay in this form."]}, "run_times": ["r²SCAN relaxation of the crystal, and its stresses in each functional, in the DFT code (8 atoms): 112 s on 16 vCPUs (AMD EPYC).", "r²SCAN relaxation of the clean face in the DFT code (24 atoms): 13 s on 16 vCPUs (AMD EPYC).", "r²SCAN relaxation, 7 runs (95 to 96 atoms): 10 to 22 s each on one H100.", "r²SCAN single point, with a search for lower electronic states, in the DFT code, 9 runs (95 to 96 atoms): 30 to 46 s each on one H100.", "PBEsol single point, with a search for lower electronic states, in the DFT code, 9 runs (95 to 96 atoms): 15 to 22 s each on one H100.", "RPBE single point, with a search for lower electronic states, in the DFT code, 9 runs (95 to 96 atoms): 17 to 23 s each on one H100.", "r²SCAN vibrations in the DFT code (96 atoms): 70 s on one H100.", "search for forms and paths on a learned potential, 2 runs (95 atoms): 627 to 824 s each on 16 vCPUs (AMD EPYC, Intel Xeon).", "r²SCAN single points on proposed structures in the DFT code, 3 runs (95 atoms): 17 to 27 s each on one H100.", "r²SCAN climbing-image elastic band in the DFT code, 7 runs (95 atoms): 28 to 57 s each on one H100.", "r²SCAN vibrations, for some of the atoms, in the DFT code, 11 runs (95 atoms): 88 to 115 s each on one H100."]}